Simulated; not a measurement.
{"title": "Diffusion of V through W₂C, by W vacancies", "series": ["Guests in W₂C, on the W site", "V in conducting carbides, on a metal's site"], "method": "Plane-wave PAW DFT in our DFT code, in a neutral periodic cell of the ideal crystal, of fixed size, at 0 K, with no zero-point energy or spin–orbit coupling. The learned potential PET-OMat-S 1.0 proposed starting structures, and gives none of the values. r²SCAN relaxed them with quicker settings: a 2×2×2 k-mesh, a smearing of 0.2 eV, coarser grids, larger cores for a host's late metals, and plane waves that fade out around 390 eV. r²SCAN's energies are single points at those structures, on a 6×6×6 mesh (interpolated from a coarser one) with that cutoff at 390 eV and a search for lower electronic and magnetic states, and are extrapolated from a smearing of 0.1 eV to none. PBEsol, RPBE and optB86b-vdW gave single points on the coarse mesh, with spin only where r²SCAN has moments and with those structures stretched to each one's own lattice, and take r²SCAN's correction for the mesh.", "search": "The potential found 27 forms and tried 109 paths between them. r²SCAN then made 21 relaxations, screened the saddles that could matter by single points, and made 13 climbing-image elastic bands, from bent starts. No saddle's vibrations were calculated. The search allows one vacancy, within 5.3 Å of the guest, and at most one host atom on a wrong site, so it leaves out clusters of vacancies. This is diffusion through the perfect lattice, while in a real film grain boundaries are often much faster.", "definitions": "The migration barrier is the highest saddle of the lowest path found on which the guest can travel without end, over the defect's lowest form. The pair has to travel as a whole, so the vacancy must also get round the guest, or leave it and come back. A binding energy is positive where the two attract. The activation energies are the highest saddle over the lone guest on its site, with and without the cost of making the vacancy, and hold at low temperature while few guests are paired. But where a vacancy costs less than the binding energy, most guests on these sites are paired in equilibrium, so the one with equilibrium vacancies counts from the pair, and equals the migration barrier. Clusters aren't allowed for. A guest that prefers another sort of site has to pay that difference too. A removed host atom goes to a reservoir at either of two limits. Each is where the host meets that pure element (body-centred cubic W; diamond) or, if that comes first, where the other element's vacancies cost nothing. Each method has its own limits, which are named as in r²SCAN. These are outer bounds, which ignore antisites, the host's other compounds and any that the guest would form. A relaxation volume is by how much the defect would swell the crystal at a fixed shape (which the bulk modulus also assumes), and directions are on the conventional cell's three axes.", "known_errors": "Against measurements, the main method's activation energies with equilibrium vacancies, taken at a pure element's chemical potential or midway between the two and not at these records' narrower limits, were 51% off on average (2.25 eV, and at worst 101% too high, for Mo in MoSi₂) for 10 cases in TiC, ZrC, NbC, NiAl, MoSi₂, TiSi₂, CoSi₂ and TiN, and 9 were too high. That misses our mark for the values. The other functionals erred alike. The cell's size and the search's limits explain a part. The rest, which wasn't tested, is probably that real samples are off stoichiometry, and diffuse by clusters of defects or along boundaries. So diffusion in a real film may be many decades faster. The barrier wasn't checked apart from the other terms. In tests, a final mesh 1.6 times as dense moved 9 barriers by 0.01 eV on average (0.4% of their size, and 0.03 eV at most), and 21 vacancies' formation energies by 0.03 eV on average (1.4% of their size, and 0.13 eV at most). Cells of twice the size moved 14 barriers by 0.09 eV on average (3.0% of their size, and 0.39 eV at most), and 12 vacancies' formation energies by 0.07 eV on average (2.3% of their size, and 0.29 eV at most). VASP in our DFT code's place moved 7 barriers by 0.01 eV on average (0.3% of their size, and 0.02 eV at most), and 4 vacancies' formation energies by 0.01 eV on average (0.3% of their size, and 0.02 eV at most). The search can miss a lower path or form. Of 53 routes that a test searched again, twice as hard and with other potentials, 4 ended with a saddle or a resting form over 0.1 eV lower, and 2 with one that much higher, by up to 23% of the barrier. Binding energies are less sure in proportion. The denser mesh moved 7 of them by 0.03 eV on average (9% of their size, and 0.06 eV at most), and the larger cells moved 10 by 0.04 eV (10%, and 0.14 eV at most).", "host": {"name": "W₂C", "structure": "ε-Fe₂N type, a hexagonal metal with half its octahedral holes filled", "space_group": "P-31m (162)", "r²SCAN lattice constants, Å": [5.226, 5.226, 4.745], "r²SCAN bulk modulus, GPa": 352, "supercell": "108 sites, at least 11.48 Å from their images", "formation energy, eV per atom": {"r²SCAN": -0.03, "PBEsol": -0.08, "RPBE": -0.05, "optB86b-vdW": -0.07}, "r²SCAN mean Bader charges, e": {"W": 0.89, "C": -1.78}, "r²SCAN chemical potentials, in eV from the pure elements'": {"W-rich": {"W": 0.0, "C": -0.08}, "C-rich": {"W": -0.04, "C": 0.0}}}, "values": {"migration barrier, eV": {"r²SCAN": 2.56, "PBEsol": 2.61, "RPBE": 2.55, "optB86b-vdW": 2.52}, "vacancy's formation energy, eV": {"against pure W": {"r²SCAN": 1.42, "PBEsol": 1.89, "RPBE": 1.39, "optB86b-vdW": 1.73}, "W-rich": {"r²SCAN": 1.42, "PBEsol": 1.87, "RPBE": 1.37, "optB86b-vdW": 1.7}, "C-rich": {"r²SCAN": 1.38, "PBEsol": 1.76, "RPBE": 1.31, "optB86b-vdW": 1.63}}, "activation energy with equilibrium vacancies, eV": {"W-rich": {"r²SCAN": 4.0, "PBEsol": 4.5, "RPBE": 3.94, "optB86b-vdW": 4.24}, "C-rich": {"r²SCAN": 3.96, "PBEsol": 4.39, "RPBE": 3.89, "optB86b-vdW": 4.16}}, "binding energy of the lowest pair, eV": {"r²SCAN": -0.01, "PBEsol": -0.02, "RPBE": -0.02, "optB86b-vdW": -0.02}, "activation energy at a fixed concentration of vacancies, eV": {"r²SCAN": 2.58, "PBEsol": 2.63, "RPBE": 2.57, "optB86b-vdW": 2.54}, "r²SCAN binding energy of a pair 4.75 Å apart, eV": -0.01, "the path's highest hop that moves the guest": {"in which": "the guest moves 3.04 Å", "its top over the lowest pair, eV": {"r²SCAN": 2.14, "PBEsol": 2.31, "RPBE": 2.21, "optB86b-vdW": 2.19}}, "directions": "That barrier is for travel along [0 0 1] or any equivalent. A vacancy that goes further than 5.3 Å from the guest wasn't tried, and might open more directions at that barrier.", "migration barrier in all three dimensions (an upper bound), eV": {"r²SCAN": 2.75, "PBEsol": 2.84, "RPBE": 2.72, "optB86b-vdW": 2.7}, "agreement": "r²SCAN, PBEsol, RPBE and optB86b-vdW put the migration barrier from 2.52 to 2.61 eV, a spread of 4% of r²SCAN's value."}, "rates": {"about": "Each is log₁₀ of a rate in s⁻¹, as ν exp(−E/kT) with that functional's energy. ν is 2.6 THz, the frequency in a sine-shaped well of the limiting hop's r²SCAN height, length and mass. That leaves out the entropy and the number of equivalent hops, which can add two or more decades, and an error of 0.1 eV is 0.75 decades at 400 °C.", "one pair's passages over the highest saddle": {"100 °C": {"r²SCAN": -22.2, "PBEsol": -22.9, "RPBE": -22.0, "optB86b-vdW": -21.6}, "400 °C": {"r²SCAN": -6.8, "PBEsol": -7.1, "RPBE": -6.7, "optB86b-vdW": -6.5}, "800 °C": {"r²SCAN": 0.4, "PBEsol": 0.2, "RPBE": 0.4, "optB86b-vdW": 0.6}}}, "the lowest form, in r²SCAN": {"form": "The guest is on a site of W, 0.03 Å from its centre. Empty site: W (4.7 Å from the guest).", "guest's nearest atoms' distances, Å": {"C": [2.05, 2.05, 2.05]}, "guest's Bader charge, e": 1.23, "guest's Bader volume, Å³": 9.5, "guest's moment, μB": 0.0, "relaxation volume, Å³": -6.5, "atoms around the guest (x y z from it, Å)": "C -0.88 1.45 -1.15; C 1.69 -0.03 -1.15; C -0.86 -1.49 1.12; W 0.89 1.54 -2.27; W -1.74 -0.03 2.33; W 0.85 -1.52 2.33; W 0.87 1.50 2.36; W -1.71 -0.03 -2.44; W 0.82 -1.49 -2.44; W -0.01 3.00 0.01; W 2.61 1.49 0.01; W -2.62 1.49 0.00; W 2.60 -1.52 0.00; W -2.63 -1.52 0.00; W 0.00 -3.04 0.00"}, "the highest saddle, in r²SCAN": {"on a hop in which": "an atom of W moves 3.03 Å", "that atom's nearest atoms' distances, Å": {"C": [2.05, 2.08, 2.5, 2.6], "V": [2.48]}, "guest's nearest atoms' distances, Å": {"C": [2.01, 2.07, 2.17], "W": [2.48]}, "guest's Bader charge, e": 1.14, "guest's Bader volume, Å³": 9.1, "guest's moment, μB": 0.0, "relaxation volume, Å³": -5.4, "atoms around the guest (x y z from it, Å)": "C 1.56 -0.14 -1.26; C -1.07 1.20 -1.30; C -1.08 -1.62 0.95; W -2.03 -1.17 -0.81; W 0.69 1.41 2.28; W 2.45 1.41 -0.09; W 0.64 -1.62 2.23; W -0.21 2.85 -0.09; W 0.70 1.39 -2.43; W -1.97 -0.19 2.18; W 2.45 -1.65 -0.10; W 0.58 -1.62 -2.42; W -2.84 1.44 -0.19; W -0.15 -3.25 -0.02; C 1.55 2.90 1.08"}, "path": {"about": "Energies here are r²SCAN's with the quicker settings, over form A, which is the lowest with the final ones. These hops can be repeated without end, and each round advances the guest by 4.75 Å along [0 0 1] on average.", "forms": {"A": {"energy, eV": 0.0, "form": "The guest is on a site of W, 0.03 Å from its centre. Empty site: W (4.7 Å from the guest)."}, "B": {"energy, eV": 0.16, "form": "The guest is on a site of W, 0.11 Å from its centre. Empty site: W (3.0 Å from the guest)."}, "C": {"energy, eV": 0.11, "form": "The guest is on a site of W, 0.07 Å from its centre. Empty site: W (3.1 Å from the guest)."}, "D": {"energy, eV": 0.21, "form": "The guest is on a site of W, 0.04 Å from its centre. Empty site: W (2.9 Å from the guest)."}}, "hops": [{"from": "A", "to": "B", "in which": "an atom of W moves 2.79 Å", "top, eV": 2.24}, {"from": "B", "to": "C", "in which": "an atom of W moves 3.03 Å", "top, eV": 2.54}, {"from": "C", "to": "D", "in which": "an atom of W moves 2.78 Å", "top, eV": 2.29}, {"from": "D", "to": "D", "in which": "the guest moves 2.85 Å", "top, eV": 1.72}, {"from": "D", "to": "C", "in which": "an atom of W moves 2.78 Å", "top, eV": 2.29}, {"from": "C", "to": "B", "in which": "an atom of W moves 3.03 Å", "top, eV": 2.54}, {"from": "B", "to": "B", "in which": "the guest moves 3.04 Å", "top, eV": 2.15}, {"from": "B", "to": "A", "in which": "an atom of W moves 2.79 Å", "top, eV": 2.24}]}, "run_times": ["r²SCAN relaxation of the perfect supercell, in our DFT code (108 atoms): 67 s on 16 vCPUs (AMD EPYC).", "r²SCAN single points at the full cutoff, on the fine mesh with a search for lower electronic states, and on the coarse mesh, in our DFT code, 2 runs (107 to 108 atoms): 390 to 398 s each on 32 vCPUs (AMD EPYC, Intel Xeon).", "single points in PBEsol, RPBE, optB86b-vdW, in our DFT code, 2 runs (107 to 108 atoms): 149 to 164 s each on 8 vCPUs (AMD EPYC).", "relaxations of a reference crystal or molecule in each functional, in our DFT code, 8 runs (1 to 9 atoms): 4 to 70 s each on 8 vCPUs (AMD EPYC).", "a search for forms and paths with the learned potential PET-OMat-S 1.0, which only proposes structures (107 atoms): 821 s on 8 vCPUs (Intel Xeon).", "a stretch of the search for the lowest path, which is many r²SCAN relaxations and elastic bands, in our DFT code (107 atoms): 271 s on one H100.", "r²SCAN single points at the full cutoff, on the fine mesh with a search for lower electronic states, and on the coarse mesh, in our DFT code, 7 runs (107 to 108 atoms): 32 to 40 s each on one H100.", "single points in PBEsol, RPBE, optB86b-vdW, in our DFT code, 2 runs (107 to 108 atoms): 11 to 51 s each on one H100.", "a search for single sites' forms with the learned potential PET-OMat-S 1.0, which only proposes structures, 2 runs (107 to 108 atoms): 61 to 412 s each on 4 vCPUs (AMD EPYC).", "r²SCAN relaxations of one site, in our DFT code, 2 runs (107 to 108 atoms): 577 to 634 s each on 8 vCPUs (AMD EPYC, Intel Xeon 6975P-C)."]}